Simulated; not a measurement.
{"formula": "Sr4Rh2Ga3", "space_group": "C2/m", "property": "orbital make-up of the electronic states", "method": {"name": "r²SCAN, with Löwdin's projections of the states", "program": "our DFT code", "known_error": "In our tests on 61 crystals, our DFT code and VASP agreed within 0.05 eV on a centre and 1 point on a share nine times in ten, but another choice of orbitals often changes a share by 10 to 60% of itself, and typically moves a centre by 0.1 eV, or by 0.3 for an early metal's d and 0.7 for a metal's p."}, "notes": ["Our DFT code projects the states on free atoms' orbitals, made orthogonal by Löwdin's method, and our own script averages over energy, so counts and shares are approximate.", "A shell's centre is the mean energy of the middle 80% of its filled states, over all its element's atoms, and its marks are the means around their 10% and 90% points. Its count includes its share of the bonds, so a formally empty shell has one too.", "Energies are from the Fermi level, and states are counted down to −12 eV, or −17 for Ga 4s and Ga 4p. A shell may have gaps between its marks, so its centre is a mean and needn't be a level. Weight in a distant band can pull a mark far out, and the centre too.", "Densities of states are of both spins, and are converged to about 5%, except beside narrow peaks and in dips. Those at the Fermi level are averaged over about 0.1 eV, so beside a steep edge they take in its tail.", "The rest of the states lies in shells that aren't named, such as most elements' outer s, or in no orbital, as between the atoms. Most metals' empty p shells aren't projected on, so their neighbours' counts and shares take in part of that weight.", "The empty d shell of Sr is projected on for the shares, and not for the counts.", "The d shell of Sr is wide enough to take in part of the neighbours' states, so its weight at the Fermi level can be too high."], "values": {"filled_shells": {"Rh 4d": {"electrons_per_atom": 8.6, "centre_eV": -2.32, "lower_mark_eV": -3.7, "upper_mark_eV": -1.2}, "Ga 4s": {"electrons_per_atom": 1.4, "centre_eV": -6.22, "lower_mark_eV": -8.1, "upper_mark_eV": -2.3}, "Ga 4p": {"electrons_per_atom": 2.6, "centre_eV": -2.14, "lower_mark_eV": -4.8, "upper_mark_eV": -0.4}}, "states_at_the_fermi_level_per_eV_per_atom": 0.55, "mean_states_per_eV_per_atom_in_ranges_from_the_fermi_level": {"−1.5 to 0 eV": 0.58, "−0.3 to 0 eV": 0.55, "0 to 0.3 eV": 0.55, "0 to 1.5 eV": 0.66}, "shares_at_the_fermi_level_percent": {"Sr 4d": 40, "Ga 4p": 27, "Rh 4d": 16, "Ga 4s": 2, "the rest": 15}, "states_at_the_fermi_level_per_eV_per_atom_of_its_element": {"Sr 4d": 0.49, "Rh 4d": 0.4, "Ga 4s": 0.039, "Ga 4p": 0.44}}, "structure": {"cell": {"a": 16.901, "b": 3.995, "c": 7.587, "beta": 109.89}, "sites": [["Sr", "4i", 0.2279, 0, 0.1904], ["Sr", "4i", 0.4247, 0, 0.6114], ["Rh", "4i", 0.4173, 0, 0.0517], ["Ga", "2a", 0, 0, 0], ["Ga", "4i", 0.0998, 0, 0.7582]], "relaxed_in": "r²SCAN", "starting_structure": "a calculated one from the Alexandria database"}, "ground_state": {"method": "r²SCAN", "program": "our DFT code", "energy_above_hull_meV_per_atom": 67, "magnetic_order": "none"}, "notes_on_the_results": {"notes": ["Within 1.5 eV of the Fermi level the density of states, per eV and atom and averaged over about 0.1 eV, is highest (0.96) at the upper end of that range. Within 1.5 eV of the Fermi level it is lowest (0.46) at +0.45 eV."]}, "run_times": {"this_property": ["Our DFT code, r²SCAN single point with density of states, 2 runs (9 atoms, 405 k-points, 2,601-point k-mesh for the density of states): 77 to 79 s each on 16 vCPUs (AMD EPYC).", "Of these, the runs added for the analysis of the shells (methods run: r²SCAN) used 21 vCPU-minutes.", "Of these, the runs added for the analysis of the Fermi level (methods run: r²SCAN) used 21 vCPU-minutes.", "A calculation may also rest on runs that weren't added for it."]}}